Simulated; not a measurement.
{"formula": "CaMg6Zr", "space_group": "P-6m2", "property": "Bader charges", "method": {"name": "r²SCAN, with Bader's analysis of the density", "program": "our DFT code", "known_error": "In our tests on over 100 crystals, our DFT code's and VASP's mean charges of an element differed by 0.01 e in the median, and by about 0.3 e at most, in perchlorates, where our DFT code's match a calculation with all the electrons."}, "notes": ["Sites are numbered by element in the order of the structure's list, and are given only where an element's atoms differ by 0.05 e or more.", "A Bader charge is not an oxidation state: in a salt it's usually smaller, and in an alloy it also counts how the atoms share the space.", "Our own script averages the atoms' charges, and gives any maximum of the density on a bond between two like atoms of a non-metal or metalloid to those atoms.", "Electrons between the atoms, as in an electride, count as an atom's unless the density has a maximum there."], "caution": "The crystal's structure or ground state is in some doubt; see the notes after the results.", "values": {"mean_charges_e": {"Ca": 1.16, "Mg": 0.52, "Zr": -4.25}, "charges_of_unlike_sites_e": {"Mg1": 0.42, "Mg2": 0.61}, "mean_basin_volumes_Å3": {"Ca": 16.2, "Mg": 17.3, "Zr": 71.0}}, "structure": {"cell": {"a": 6.558, "c": 5.128}, "sites": [["Ca", "1a", 0, 0, 0], ["Mg", "3j", 0.4962, 0.5038, 0], ["Mg", "3k", 0.8262, 0.1738, 0.5], ["Zr", "1d", "1/3", "2/3", 0.5]], "relaxed_in": "r²SCAN", "starting_structure": "a calculated one from the Alexandria database"}, "ground_state": {"method": "r²SCAN", "program": "our DFT code", "energy_above_hull_meV_per_atom": 75, "magnetic_order": "none"}, "notes_on_the_results": {"notes": ["The remaining notes are on the crystal's structure and ground state.", "Another structure of this formula, one from the Materials Project in space group P4/mmm, lies 9 meV per atom below the crystal."]}, "run_times": {"this_property": ["Our DFT code, r²SCAN single point with Bader charges (8 atoms, 640 k-points): 1.8 min on 4 vCPUs (Intel Xeon)."]}}